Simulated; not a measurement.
{"formula": "Ca4CuIn12", "space_group": "Im-3m", "property": "relaxed structure and formation energy", "method": {"name": "r²SCAN", "program": "dft", "known_error": "On alloys and other crystals with few anions or none in our tests, it missed measured formation enthalpies by 0.05 eV per atom and volumes by 1.5% on average. Its competing phases and elements may have used any of our builds. Put on one zero, their energies agreed within 0.13 meV per atom in nine of ten, but about one magnetic run in fifty ended in another state."}, "notes": ["A learned potential took the relaxation's first steps, and DFT finished it. No distortion of lower symmetry was looked for, except any that an order of spins or orbitals brings, so the crystal may be unstable against one.", "The hull is built from a list of measured and predicted phases of these elements, in the same method. Most of those were relaxed by a learned potential and then loosely by DFT, which in a few left the potential's cell as it was.", "In our tests the cohesive energies of 22 transition metals missed by 0.4 eV per atom on average, and a compound carries its elements' errors in proportion.", "The states at the Fermi level are averaged over about 0.1 eV.", "A label such as In1 counts that element's sites, in the structure's order.", "The formation energy is relative to fcc Ca, fcc Cu and tetragonal In.", "Our list of phases has no other structure of this formula, so none was compared."], "values": {"formation_energy_eV_per_atom": -0.379, "energy_above_hull_meV_per_atom": 54, "cohesive_energy_eV_per_atom": 2.79, "band_gap_eV": 0.0, "states_at_fermi_level_per_eV_per_atom": 0.44, "unenhanced_sommerfeld_coefficient_mJ_per_K2_per_mol_of_atoms": 1.04, "density_g_per_cm3": 6.26, "volume_Å3_per_atom": 25.0, "magnetic_order": "none", "dimensions_of_bonding": 3, "is_polar": false, "nearest_neighbours_Å": {"Cu–In": 2.65, "In–In": 3.16, "Ca–In": 3.35}, "neighbours": {"Ca": "12 In (6 at 3.35 and 6 at 3.36 Å) [cuboctahedron]", "Cu": "6 In at 2.65 Å [octahedron]", "In1": "8 In (4 at 3.16 and 4 at 3.35 Å) and 4 Ca at 3.35 Å [cuboctahedron]", "In2": "1 Cu at 2.65 Å, 4 In at 3.16 Å and 4 Ca at 3.36 Å"}, "lowest_mixture_of_other_formulas": [{"formula": "CaIn2", "space_group": "P6_3/mmc", "share_of_atoms": 0.706, "formation_energy_eV_per_atom": -0.594, "structure_is_from": "the Materials Project"}, {"formula": "CuIn2", "space_group": "Fm-3m", "share_of_atoms": 0.176, "formation_energy_eV_per_atom": -0.078, "structure_is_by_analogy": true}, {"formula": "In", "share_of_atoms": 0.118}], "energy_above_that_mixture_meV_per_atom": 54}, "structure": {"cell": {"a": 9.473}, "sites": [["Ca", "8c", 0.25, 0.25, 0.25], ["Cu", "2a", 0, 0, 0], ["In", "12d", 0.25, 0, 0.5], ["In", "12e", 0.2796, 0, 0]], "relaxed_in": "r²SCAN", "before_relaxation": {"source": "a calculated one from the Alexandria database", "space_group": "Im-3m", "cell": {"a": 9.601}, "sites": [["Ca", "8c", 0.25, 0.25, 0.25], ["Cu", "2a", 0, 0, 0], ["In", "12d", 0.25, 0, 0.5], ["In", "12e", 0.2797, 0, 0]]}}, "notes_on_the_results": {"notes": ["The relaxed crystal is itself among the listed phases, one from Alexandria.", "No moments survive from a start with parallel spins."]}, "run_times": {"relaxation_and_ground_state": ["The learned potential PET-MAD, first guess at the structure, which DFT may not use (17 atoms): 11 s on 4 vCPUs (AMD EPYC).", "r²SCAN single point, 4 runs (17 atoms): from 8 s (3×3×3 k-mesh, spin-polarised) to 39 s (8×8×8 k-mesh) on 4 vCPUs, summing to 92 s.", "r²SCAN relaxation (17 atoms, 5×5×5 k-mesh, 4 steps): 12 s on 4 vCPUs (AMD EPYC 9R45).", "r²SCAN single point with band energies (17 atoms, 5×5×5 k-mesh, bands at 29 k-points): 41 s on 16 vCPUs (AMD EPYC).", "Together these used 19 vCPU-minutes."]}}